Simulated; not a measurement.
{"formula": "ZrV2", "space_group": "Fd-3m", "property": "relaxed structure and ground state", "method": {"name": "BEEF-vdW", "program": "VASP 6.6.1", "in_general": "The crystal is relaxed with density functional theory in VASP, a plane-wave PAW code, using BEEF-vdW, a nonlocal van der Waals functional that was trained on molecules, solids and surfaces, with spin. DFT starts from a learned potential's guess (PET-MAD or PET-OMat) where that lies near the starting structure, and from the starting structure too where the guess goes far. A few collinear magnetic orders are tried wherever a moment survives, and the relaxation keeps the starting symmetry unless such an order lowers it. All this is at 0 K, for perfectly ordered crystals, without zero-point energy, spin–orbit coupling or a Hubbard U. VASP gives the energies, forces and stresses, and our own optimiser moves the atoms and the cell, with the stress corrected for the finite cutoff."}, "values": {"volume_Å3_per_atom": 16.64, "density_g_per_cm3": 6.42, "formation_energy_eV_per_atom": 0.047, "band_gap_eV": 0.0, "magnetic_order": "none"}, "structure": {"origin_choice": 2, "cell": {"a": 7.365}, "sites": [["Zr", "8a", 0.125, 0.125, 0.125], ["V", "16d", 0.5, 0.5, 0.5]], "relaxed_in": "BEEF-vdW", "starting_structure": "a measured one from the Crystallography Open Database", "before_relaxation": {"space_group": "Fd-3m", "origin_choice": 2, "cell": {"a": 7.439}, "sites": [["Zr", "8a", 0.125, 0.125, 0.125], ["V", "16d", 0.5, 0.5, 0.5]]}}, "measured": ["Measured at an unlisted temperature: a = 7.439 Å (Physica Status Solidi, Sectio A: Applied Research 31, 655, 1975; COD 1539828). The relaxed volume is 3.0% smaller."], "notes_on_the_results": {"notes": ["Relaxed ZrV₂: space group Fd-3m, 6 atoms in the primitive cell, 16.64 Å³ per atom, 6.42 g/cm³", "Neighbours: Zr has 12 V at 3.05 Å and 4 Zr at 3.19 Å. V has 6 V at 2.60 Å and 6 Zr at 3.05 Å [icosahedron].", "Formation energy: 0.047 eV per atom, from hcp Zr (space group P6_3/mmc) and bcc V (space group Im-3m).", "Magnetism: no moments. No lower state came from starting with parallel or opposed spins. The first, coarse run had moments, which died in the relaxation.", "Band gap (BEEF-vdW): none, so it is a metal. The density of states at the Fermi level, averaged over about 0.1 eV, is 2.06 per eV per atom."]}, "run_times": {"this_calculation": ["VASP, BEEF-vdW single point, 8 runs: from 25 s (6 atoms, 6×6×6 k-mesh, light settings) to 5.5 min (12 atoms, 108 k-points, spin-polarised, light settings) on 16 vCPUs, summing to 19 min.", "The learned potential PET-OMat, finite-difference Hessian to precondition DFT's relaxation, 2 runs (6 atoms): 7 s each on 4 vCPUs (Intel Xeon).", "VASP, BEEF-vdW relaxation, 2 runs (6 atoms, 6×6×6 k-mesh, spin-polarised, 3 steps): 3.3 to 4.7 min each on 16 vCPUs (Intel Xeon).", "VASP, BEEF-vdW single point with band energies (6 atoms, 432 k-points, bands at 51 k-points): 46 s on 16 vCPUs (Intel Xeon).", "Together these used 7.3 vCPU-hours."]}}